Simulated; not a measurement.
{"formula": "CoP4O11", "space_group": "P2_1/c", "property": "a calculation that gave no result", "of": {"calculation": "magnetocrystalline anisotropy", "settings": {"functional": "r2SCAN", "self-consistent": false}}, "method": {"name": "magnetocrystalline anisotropy, for the crystal as relaxed in r²SCAN+U (U = 2.3 eV on Co)", "program": "dft"}, "notes": ["The remaining notes are on the crystal's structure and ground state.", "In our tests on oxides, the gap in r²SCAN with a U missed measured ones by 0.5 eV on average, and was about as often too wide as too narrow.", "r²SCAN+U can choose the wrong magnetic order, or give one to a crystal that really has none."], "caution": "The crystal's structure or ground state is in some doubt; see the notes after the results.", "structure": {"cell": {"a": 5.374, "b": 22.308, "c": 7.461, "beta": 110.2}, "sites": [["Co", "4e", 0.0044, 0.1141, 0.3707], ["P", "4e", 0.3077, 0.072, 0.8118], ["P", "4e", 0.3219, 0.6783, 0.5522], ["P", "4e", 0.3957, 0.6955, 0.9654], ["P", "4e", 0.4019, 0.0355, 0.2061], ["O", "4e", 0.0733, 0.076, 0.6396], ["O", "4e", 0.0862, 0.655, 0.4031], ["O", "4e", 0.1914, 0.6825, 0.0499], ["O", "4e", 0.2192, 0.0454, 0.3108], ["O", "4e", 0.2324, 0.0451, 0.9793], ["O", "4e", 0.2538, 0.6943, 0.7337], ["O", "4e", 0.3409, 0.5658, 0.2524], ["O", "4e", 0.3519, 0.1632, 0.4856], ["O", "4e", 0.4289, 0.1357, 0.8837], ["O", "4e", 0.4473, 0.5369, 0.7036], ["O", "4e", 0.462, 0.7334, 0.4974]], "relaxed_in": "r²SCAN+U (U = 2.3 eV on Co)", "starting_structure": "a measured one from the Crystallography Open Database"}, "ground_state": {"method": "r²SCAN+U", "program": "dft", "energy_above_hull_meV_per_atom": 0, "magnetic_order": "ferromagnetic", "kind_of_order_is_decided_in_this_method": false}, "notes_on_the_results": {"notes": ["The anisotropy is not settled, since the spins' response to spin–orbit coupling comes out unstable. An unstable response may be the method's fault, or the calculated collinear order may be no minimum.", "The remaining notes are on the crystal's structure and ground state.", "The magnetic order is undecided, since the lowest states are too close to rank with confidence.", "The gap depends on the order: in r²SCAN+U and on the same k-points, another state, with opposed spins and no net moment, has a gap that is 0.14 eV wider."]}, "run_times": {"this_calculation": ["r²SCAN single point with force-theorem magnetic anisotropy, stopped by an error, 3 runs (64 atoms, 15 k-points, spin-polarised): 3.9 to 6.8 min each on 16 vCPUs (AMD EPYC), summing to 15 min."]}}